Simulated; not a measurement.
{"formula": "C30H30CoF6N6O2", "space_group": "P-1", "property": "relaxed structure and formation energy", "method": {"name": "r²SCAN+rVV10", "program": "dft", "known_error": "On molecular and organic crystals with hydrogen in our tests, none with a Hubbard U, it put 14 formation energies 0.1 eV per atom below their measured enthalpies, and made volumes 5% too small, on average. Its competing phases and elements may have used any of our builds. Put on one zero, their energies agreed within 0.13 meV per atom in nine of ten, but about one magnetic run in fifty ended in another state."}, "notes": ["The hull is built from a list of measured and predicted phases of these elements, in the same method. Most of those were relaxed by a learned potential and then loosely by DFT, which in a few left the potential's cell as it was.", "In our tests the cohesive energies of 22 transition metals missed by 0.4 eV per atom on average, and a compound carries its elements' errors in proportion.", "The formation energy leaves out zero-point energy, which matters with so much hydrogen.", "The cohesive energy is relative to free atoms, and not to free molecules.", "An organic compound can lie far above the hull and still keep, since its bonds change only over high barriers.", "The groups are judged by their atoms' distances, and leave out bonds to metals.", "A label such as N1 counts that element's sites, in the structure's order.", "Our list of phases has no other structure of this formula, so none was compared.", "Without a U, the gap in r²SCAN+rVV10 of a compound with moments on an open d shell can be several times too narrow.", "r²SCAN+rVV10 can choose the wrong magnetic order, or give one to a crystal that really has none."], "caution": "Some of these results are doubtful; see the notes after them.", "values": {"formation_energy_eV_per_atom": -0.278, "energy_above_hull_meV_per_atom": 278, "cohesive_energy_eV_per_atom": 4.89, "band_gap_eV": 1.5, "gap_is_direct": true, "least_direct_gap_eV": 1.5, "density_g_per_cm3": 1.58, "volume_Å3_per_atom": 9.53, "magnetic_order": "ferromagnetic", "kind_of_order_is_decided_in_this_method": false, "net_moment_μB_per_formula_unit": 3.0, "covalent_groups_of_non_metals_per_formula_unit": {"C8H5F3NO": 2, "C7H10N2": 2}, "dimensions_of_bonding": 0, "is_polar": false, "nearest_neighbours_Å": {"H–C": 1.08, "C–O": 1.28, "N–C": 1.34, "C–F": 1.35, "Co–O": 2.03}, "neighbours": {"N1 and N2": "2 C at 1.34 to 1.36 Å (116 to 118° apart) and 1 Co at 2.13 to 2.17 Å", "N3": "3 C (1 at 1.35 and 2 at 1.45 Å)", "H1, H2, H3, H4, H5, H6, H7, H8, H9, H10, H11, H12, H13, H14 and H15": "1 C at 1.08 to 1.10 Å", "Co": "2 O at 2.03 Å and 4 N (2 at 2.13 and 2 at 2.17 Å) [CoO₂N₄ octahedron]", "C1, C4, C9, C10, C11 and C15": "1 H at 1.08 Å and 2 C at 1.37 to 1.44 Å (C–C–C 118 to 128°)", "C2 and C14": "1 N at 1.35 to 1.36 Å and 2 C at 1.41 to 1.44 Å", "C3": "1 O at 1.28 Å and 2 C at 1.37 and 1.52 Å", "C5, C6 and C12": "1 H at 1.08 to 1.09 Å, 1 N at 1.34 Å and 1 C at 1.38 Å (N–C–C 124°)", "C7": "3 F (2 at 1.35 and 1 at 1.36 Å) and 1 C at 1.52 Å", "C8 and C13": "3 H at 1.09 to 1.10 Å and 1 N at 1.45 Å", "O": "1 C at 1.28 Å and 1 Co at 2.03 Å (C–O–Co 125°)", "F1, F2 and F3": "1 C at 1.35 to 1.36 Å"}, "lowest_mixture_of_other_formulas": [{"formula": "NH4F", "space_group": "P-43m", "share_of_atoms": 0.48, "formation_energy_eV_per_atom": -0.962, "structure_is_from": "our own calculations"}, {"formula": "C", "share_of_atoms": 0.393}, {"formula": "H2O", "space_group": "R-3", "share_of_atoms": 0.08, "formation_energy_eV_per_atom": -1.067, "structure_is_from": "the Materials Project"}, {"formula": "CH4", "space_group": "I-43m", "share_of_atoms": 0.033, "formation_energy_eV_per_atom": -0.258, "structure_is_from": "the Materials Project"}, {"formula": "Co", "share_of_atoms": 0.013}], "energy_above_that_mixture_meV_per_atom": 278}, "measured": ["Measured at an unlisted temperature: a = 8.796 Å, b = 9.262 Å, c = 10.669 Å, α = 74.34°, β = 69.36° and γ = 83.75° (Inorganic chemistry, 2014; COD 4341188). The relaxed volume is 8.7% smaller. In the measured cell, the relaxed fractional coordinates put the farthest atom 0.50 Å from its measured place. One C atom's 3 nearest F in the measured crystal lie at a mean of 1.31 Å, and in the relaxed one the same atoms lie at a mean of 1.35 Å. Either the calculation or the measurement may be at fault, since published coordinates are often much less sure than the cell.", "Measured: volume 10.44 Å³/atom (293 K, diffraction)."], "structure": {"cell": {"a": 8.199, "b": 9.026, "c": 10.782, "alpha": 72.71, "beta": 69.93, "gamma": 81.97}, "sites": [["N", "2i", 0.1047, 0.2249, 0.9527], ["N", "2i", 0.2175, 0.9362, 0.845], ["N", "2i", 0.3652, 0.2264, 0.4419], ["H", "2i", 0.0719, 0.5369, 0.279], ["H", "2i", 0.066, 0.918, 0.733], ["H", "2i", 0.1115, 0.5962, 0.7617], ["H", "2i", 0.1053, 0.296, 0.5073], ["H", "2i", 0.141, 0.1173, 0.4635], ["H", "2i", 0.1859, 0.2949, 0.3328], ["H", "2i", 0.24, 0.1302, 0.0874], ["H", "2i", 0.2735, 0.3226, 0.6072], ["H", "2i", 0.3094, 0.6158, 0.8855], ["H", "2i", 0.3032, 0.8273, 0.5561], ["H", "2i", 0.3766, 0.3746, 0.0542], ["H", "2i", 0.3951, 0.9551, 0.9355], ["H", "2i", 0.3501, 0.1245, 0.2352], ["H", "2i", 0.434, 0.1721, 0.6229], ["H", "2i", 0.4939, 0.3578, 0.5089], ["Co", "1a", 0, 0, 0], ["C", "2i", 0.0495, 0.6474, 0.2113], ["C", "2i", 0.0673, 0.3541, 0.8615], ["C", "2i", 0.1332, 0.7709, 0.2063], ["C", "2i", 0.1436, 0.4955, 0.8354], ["C", "2i", 0.1977, 0.9027, 0.7377], ["C", "2i", 0.2142, 0.2376, 0.0172], ["C", "2i", 0.2519, 0.742, 0.2939], ["C", "2i", 0.1905, 0.2334, 0.4358], ["C", "2i", 0.2537, 0.5063, 0.9038], ["C", "2i", 0.2899, 0.3735, 0.998], ["C", "2i", 0.3309, 0.852, 0.6387], ["C", "2i", 0.3803, 0.9247, 0.85], ["C", "2i", 0.3938, 0.2716, 0.5511], ["C", "2i", 0.5013, 0.8326, 0.6471], ["C", "2i", 0.5229, 0.8774, 0.7552], ["O", "2i", 0.1296, 0.9134, 0.1382], ["F", "2i", 0.2047, 0.8383, 0.3774], ["F", "2i", 0.2532, 0.5966, 0.376], ["F", "2i", 0.4176, 0.7721, 0.2156]], "relaxed_in": "r²SCAN+rVV10", "before_relaxation": {"source": "a measured one from the Crystallography Open Database", "space_group": "P-1", "cell": {"a": 8.796, "b": 9.262, "c": 10.669, "alpha": 74.34, "beta": 69.36, "gamma": 83.75}, "sites": [["N", "2i", 0.104, 0.2186, 0.9526], ["N", "2i", 0.211, 0.9306, 0.8468], ["N", "2i", 0.3855, 0.2238, 0.4409], ["H", "2i", 0.0651, 0.5703, 0.2573], ["H", "2i", 0.0999, 0.9013, 0.7261], ["H", "2i", 0.1229, 0.5634, 0.7793], ["H", "2i", 0.149, 0.2661, 0.5054], ["H", "2i", 0.1967, 0.135, 0.4309], ["H", "2i", 0.2274, 0.3017, 0.344], ["H", "2i", 0.2365, 0.1485, 0.0715], ["H", "2i", 0.2999, 0.3088, 0.6065], ["H", "2i", 0.3007, 0.5798, 0.8881], ["H", "2i", 0.3138, 0.8213, 0.5659], ["H", "2i", 0.3585, 0.3662, 0.0375], ["H", "2i", 0.3728, 0.9454, 0.9285], ["H", "2i", 0.4037, 0.131, 0.2261], ["H", "2i", 0.443, 0.1932, 0.6116], ["H", "2i", 0.479, 0.3555, 0.5151], ["Co", "1a", 0, 0, 0], ["C", "2i", 0.0402, 0.6619, 0.2055], ["C", "2i", 0.0713, 0.3442, 0.8642], ["C", "2i", 0.1128, 0.7802, 0.2063], ["C", "2i", 0.1461, 0.4787, 0.8403], ["C", "2i", 0.201, 0.8934, 0.737], ["C", "2i", 0.2113, 0.2337, 0.012], ["C", "2i", 0.2237, 0.7561, 0.2909], ["C", "2i", 0.2264, 0.2323, 0.4293], ["C", "2i", 0.2524, 0.4891, 0.9042], ["C", "2i", 0.2862, 0.3635, 0.9922], ["C", "2i", 0.3297, 0.8446, 0.6398], ["C", "2i", 0.3601, 0.9193, 0.8545], ["C", "2i", 0.4034, 0.2747, 0.5531], ["C", "2i", 0.4842, 0.8295, 0.6506], ["C", "2i", 0.4961, 0.8723, 0.7621], ["O", "2i", 0.1054, 0.919, 0.1454], ["F", "2i", 0.1828, 0.8397, 0.3801], ["F", "2i", 0.2359, 0.6214, 0.3616], ["F", "2i", 0.3745, 0.7999, 0.2157]]}}, "notes_on_the_results": {"notes": ["DFT reaches this structure both by itself and after a learned potential has taken the relaxation's first steps. No distortion of lower symmetry was looked for, except any that an order of spins or orbitals brings, so the crystal may be unstable against one.", "The crystal's relaxation moved far from the starting structure.", "Its volume ends 9% smaller and its cell's a ends 7% shorter than in the measured structure from which it began. The calculation leaves out thermal and zero-point expansion.", "The strongest bonds, judged by their lengths, form separate CoC₃₀O₂N₆H₃₀F₆ groups, and the shortest contact between those is H–H at 2.07 Å. Between atoms other than H it is C–F at 3.15 Å.", "The formation energy is relative to N₂ molecules, H₂ molecules, ferromagnetic fcc Co (lower in r²SCAN+rVV10 than its usual form), graphite, O₂ molecules and F₂ molecules.", "The NH₄F in the mixture lies 11 meV per atom below a measured form, which is in space group P6_3mc (COD 2107259).", "The magnetic order is undecided, since the lowest states are too close to rank with confidence. The spins lie 8.2 Å or more apart and hardly couple, so they would be paramagnetic at all but the lowest temperatures.", "The band gap is direct, at Γ. Both edges of the gap belong to the minority spin. The valence bands are as high at the zone-boundary point k = (0, 0.5, 0.5), to within 0.01 eV. Here k is in the reciprocal axes of the conventional cell."]}, "run_times": {"relaxation_and_ground_state": ["The learned potential PET-OMat, first guess at the structure, which DFT may not use (75 atoms): 74 s on 4 vCPUs (AMD EPYC).", "r²SCAN+rVV10 single point, 26 runs: from 9 s (75 atoms, 12 k-points, light settings) to 1.9 min (150 atoms, 20 k-points, spin-polarised, light settings) on 16 vCPUs, summing to 16 min.", "r²SCAN+rVV10 relaxation, 12 runs (spin-polarised): from 20 s (75 atoms, 12 k-points, 2 steps) to 2.5 min (75 atoms, 18 k-points, 13 steps) on 16 vCPUs, summing to 15 min.", "r²SCAN+rVV10 single point with band energies, 2 runs (75 atoms, 64 k-points, spin-polarised): 73 s (bands at 68 k-points) and 84 s (bands at 29 k-points) on 16 vCPUs (AMD EPYC).", "Together these used 8.9 vCPU-hours."]}}